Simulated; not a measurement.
{"formula": "C2H6BiN9OS", "space_group": "P-1", "property": "band gap", "method": {"name": "HSE06, without phonons or spin–orbit coupling, but for the values that name the coupling", "program": "dft", "known_error": "In our tests on 56 compounds of Tl, Pb or Bi, HSE06 without spin–orbit coupling missed the measured gap by 0.5 eV on average, and was usually too wide."}, "notes": ["HSE06's band edges were sought on its k-mesh, at points where the ground state's bands lie at or near their edges, and where its own levels pointed to a narrower gap. So a place that symmetry doesn't fix is usually taken from those bands, and is only rough.", "The change that spin–orbit coupling makes to the gap is from HSE06 made self-consistent with it.", "In our tests on 16 gaps under 4 eV, HSE06 with the coupling was 0.2 eV narrower than measured on average, and it can be 1 eV narrower in an ionic crystal.", "Coordinates of k are in the reciprocal axes of the conventional cell.", "The remaining notes are on the crystal's structure and ground state.", "r²SCAN makes azides too stable beside N₂. So an azide can seem stable though the real one would release energy by giving off N₂."], "structure": {"cell": {"a": 6.309, "b": 6.876, "c": 11.391, "alpha": 98.26, "beta": 103.97, "gamma": 104.64}, "sites": [["Bi", "2i", 0.2221, 0.3259, 0.0457], ["C", "2i", 0.121, 0.1533, 0.4055], ["C", "2i", 0.4193, 0.7381, 0.5595], ["O", "2i", 0.3105, 0.3697, 0.2657], ["N", "2i", -0.0083, 0.6207, 0.3226], ["N", "2i", 0.0064, 0.5943, 0.2239], ["N", "2i", 0.0224, 0.5657, 0.1195], ["N", "2i", 0.1272, 0.9336, 0.9242], ["N", "2i", 0.2715, 0.8722, 0.8948], ["N", "2i", 0.4087, 0.812, 0.8633], ["N", "2i", 0.411, 0.1652, 0.6944], ["N", "2i", 0.4394, 0.2595, 0.7911], ["N", "2i", 0.4705, 0.3597, 0.8932], ["H", "2i", 0.0489, 0.8851, 0.6596], ["H", "2i", 0.1323, 0.0258, 0.451], ["H", "2i", 0.1601, 0.2954, 0.4737], ["H", "2i", 0.2857, 0.6721, 0.6002], ["H", "2i", 0.3889, 0.8715, 0.5258], ["H", "2i", 0.4295, 0.6266, 0.4846], ["S", "2i", 0.3197, 0.176, 0.3169]], "relaxed_in": "r²SCAN+rVV10", "starting_structure": "a measured one from the Crystallography Open Database"}, "values": {"band_gap_eV": 3.72, "gap_type": "indirect", "valence_top_at": "Γ", "conduction_bottom_at": "zone-boundary point k = (0.5, 0, 0)", "least_direct_gap_eV": 3.88, "least_direct_gap_at": "near k = (0.35, −0.1, 0.2)", "band_gap_with_spin_orbit_eV": 3.11, "least_direct_gap_with_spin_orbit_eV": 3.25}, "ground_state": {"method": "r²SCAN+rVV10", "program": "dft", "energy_above_hull_meV_per_atom": 437, "band_gap_eV": 3.09, "band_gap_with_spin_orbit_eV": 2.53, "magnetic_order": "none"}, "run_times": {"this_property": ["HSE06 single point with band energies, 2 runs (40 atoms): 32 s (12 k-points, bands at 4 k-points) and 48 s (18 k-points, bands at 7 k-points) on 16 vCPUs (AMD EPYC).", "HSE06+SOC single point with band energies (40 atoms, 12 k-points, bands at 4 k-points): 2.3 min on 32 vCPUs (AMD EPYC).", "Together these used 95 vCPU-minutes."]}}